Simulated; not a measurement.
{"formula": "RaHf(PO4)2", "space_group": "C2/m", "property": "band gap", "method": {"name": "HSE06, without phonons or spin–orbit coupling, but for the values that name the coupling", "program": "dft"}, "notes": ["The change that spin–orbit coupling makes to the gap is from HSE06 made self-consistent with it.", "Coordinates of k are in the reciprocal axes of the conventional cell.", "The remaining notes are on the crystal's structure and ground state.", "Nearly all the compounds of Ra from which the hull is built are copies of like elements' compounds, so a missing competing phase is likelier than usual."], "structure": {"cell": {"a": 8.68, "b": 5.319, "c": 8.057, "beta": 93.37}, "sites": [["Ra", "2a", 0, 0, 0], ["Hf", "2c", 0, 0, 0.5], ["P", "4i", 0.3611, 0, 0.7152], ["O", "4i", 0.2229, 0, 0.588], ["O", "4i", 0.317, 0, 0.8941], ["O", "8j", 0.0401, 0.2643, 0.3177]], "relaxed_in": "r²SCAN", "starting_structure": "a guess, made by putting other elements into another crystal's structure, with its cell estimated from like compounds, by learned potentials and a fit to DFT's volumes"}, "values": {"band_gap_eV": 6.73, "gap_type": "indirect", "valence_top_at": "zone-boundary point k = (0, 0, 0.5)", "conduction_bottom_at": "Γ", "least_direct_gap_eV": 6.8, "least_direct_gap_at": "Γ", "band_gap_with_spin_orbit_eV": 6.73, "least_direct_gap_with_spin_orbit_eV": 6.78}, "ground_state": {"method": "r²SCAN", "program": "dft", "energy_above_hull_meV_per_atom": 0, "band_gap_eV": 5.56, "band_gap_with_spin_orbit_eV": 5.55, "magnetic_order": "none"}, "notes_on_the_results": {"on_the_method": {"known_error": "In our tests on 19 crystals other than halides to which it gave over 6 eV, HSE06 missed the measured gap, mostly an edge of absorption, by 0.65 eV on average, and was usually too narrow."}}, "run_times": {"this_property": ["HSE06 single point with band energies (12 atoms, 30 k-points, bands at 4 k-points): 7 s on 16 vCPUs (AMD EPYC).", "HSE06 single point (12 atoms, 24 k-points): 10 s on 16 vCPUs (Intel Xeon).", "HSE06+SOC single point (12 atoms, 24 k-points): 2.3 min on 32 vCPUs (Intel Xeon).", "Together these used 78 vCPU-minutes."]}}